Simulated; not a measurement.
{"series": "surface segregation, as the crystal changes (dopant: Sc; its sublattice: cation sites; face: (0001)-2×2 with metal adatoms; cover: none)", "what_changes": "the crystal", "about": "These values are gathered from the members' own records, and the series may have further members that aren't given here. A pair of members is compared in the methods that have both. The methods disagree on it if two put it in opposite orders, each by more than any stated margin, and it's otherwise too close to tell if one is within that margin. Signs are counted likewise. A percentage is null where the mean size is within the margin. Agreement between methods doesn't show that they're right.", "quantities": [{"quantity": "the segregation energy from a deep layer to the lowest site in the outermost layer of the atoms that it replaces, with any cover left in place, in eV", "methods_and_checks": ["Plane-wave PAW DFT on slabs in the DFT code, with no zero-point terms. The structures were relaxed with r²SCAN+rVV10, and any other method is a single point on those. This sort of step missed our check against measurements. Against 6 measured segregation enthalpies on Si(001) and Ge(001), r²SCAN+rVV10 was off by 0.29 eV on average (53% of their mean size), and too low in 4. On the same structures the error was 0.30 eV (53%) in HSE06-D3(BJ), 0.26 eV (47%) in rev-vdW-DF2, 0.28 eV (51%) in RPBE. Of 9 differences over 0.3 eV between those cases, r²SCAN+rVV10 had the right sign in 8, and was off by 0.39 eV (72%) on average. The references are all one laboratory's, from growth that may not have reached equilibrium, and no compound was checked. RPBE has no dispersion term, so can put a state that dispersion binds, as it does a large adsorbed molecule, far too high. The methods' agreement is therefore also counted without it. "], "members": [{"member": "AlN", "note": "Its own record lists a doubt.", "r²SCAN+rVV10": 0.64, "HSE06-D3(BJ)": 0.76, "rev-vdW-DF2": 0.58, "RPBE": 0.44, "ωB97M-V": 0.41}, {"member": "GaN", "r²SCAN+rVV10": 2.6, "HSE06-D3(BJ)": 2.74, "rev-vdW-DF2": 2.58, "RPBE": 2.55}, {"member": "InN", "r²SCAN+rVV10": 3.43, "HSE06-D3(BJ)": 3.58, "rev-vdW-DF2": 3.41, "RPBE": 3.57}], "agreement": {"margin": 0.03, "all methods but RPBE": {"on_each_member's_sign": {"agree": 3, "disagree": 0}, "on_each_pair's_order": {"agree": 3, "disagree": 0}}, "all methods": {"on_each_member's_sign": {"agree": 3, "disagree": 0}, "on_each_pair's_order": {"agree": 3, "disagree": 0}}, "HSE06-D3(BJ) against r²SCAN+rVV10": {"on_each_member's_sign": {"agree": 3, "disagree": 0}, "on_each_pair's_order": {"agree": 3, "disagree": 0}, "mean_difference": 0.137, "mean_absolute_difference_as_percent_of_the_mean_size": 6.1, "mean_absolute_difference_in_changes_between_members_as_percent_of_their_mean_size": 1.1}, "rev-vdW-DF2 against r²SCAN+rVV10": {"on_each_member's_sign": {"agree": 3, "disagree": 0}, "on_each_pair's_order": {"agree": 3, "disagree": 0}, "mean_difference": -0.0333, "mean_absolute_difference_as_percent_of_the_mean_size": 1.5, "mean_absolute_difference_in_changes_between_members_as_percent_of_their_mean_size": 1.4}, "RPBE against r²SCAN+rVV10": {"on_each_member's_sign": {"agree": 3, "disagree": 0}, "on_each_pair's_order": {"agree": 3, "disagree": 0}, "mean_difference": -0.0367, "mean_absolute_difference_as_percent_of_the_mean_size": 5.8, "mean_absolute_difference_in_changes_between_members_as_percent_of_their_mean_size": 12.2}}}, {"quantity": "the segregation energy from a deep layer to the lowest site in the second outermost layer of the atoms that it replaces, with any cover left in place, in eV", "methods_and_checks": ["Plane-wave PAW DFT on slabs in the DFT code, with no zero-point terms. The structures were relaxed with r²SCAN+rVV10, and any other method is a single point on those. This sort of step missed our check against measurements. Against 6 measured segregation enthalpies on Si(001) and Ge(001), r²SCAN+rVV10 was off by 0.29 eV on average (53% of their mean size), and too low in 4. On the same structures the error was 0.30 eV (53%) in HSE06-D3(BJ), 0.26 eV (47%) in rev-vdW-DF2, 0.28 eV (51%) in RPBE. Of 9 differences over 0.3 eV between those cases, r²SCAN+rVV10 had the right sign in 8, and was off by 0.39 eV (72%) on average. The references are all one laboratory's, from growth that may not have reached equilibrium, and no compound was checked. RPBE has no dispersion term, so can put a state that dispersion binds, as it does a large adsorbed molecule, far too high. The methods' agreement is therefore also counted without it. "], "members": [{"member": "AlN", "note": "Its own record lists a doubt.", "r²SCAN+rVV10": -1.78, "HSE06-D3(BJ)": -1.67, "rev-vdW-DF2": -1.57, "RPBE": -1.66, "ωB97M-V": -1.72}, {"member": "GaN", "r²SCAN+rVV10": -0.8, "HSE06-D3(BJ)": -0.67, "rev-vdW-DF2": -0.65, "RPBE": -0.67}, {"member": "InN", "r²SCAN+rVV10": 0.21, "HSE06-D3(BJ)": 0.29, "rev-vdW-DF2": 0.27, "RPBE": 0.24}], "agreement": {"margin": 0.03, "all methods but RPBE": {"on_each_member's_sign": {"agree": 3, "disagree": 0}, "on_each_pair's_order": {"agree": 3, "disagree": 0}}, "all methods": {"on_each_member's_sign": {"agree": 3, "disagree": 0}, "on_each_pair's_order": {"agree": 3, "disagree": 0}}, "HSE06-D3(BJ) against r²SCAN+rVV10": {"on_each_member's_sign": {"agree": 3, "disagree": 0}, "on_each_pair's_order": {"agree": 3, "disagree": 0}, "mean_difference": 0.107, "mean_absolute_difference_as_percent_of_the_mean_size": 11.5, "mean_absolute_difference_in_changes_between_members_as_percent_of_their_mean_size": 2.5}, "rev-vdW-DF2 against r²SCAN+rVV10": {"on_each_member's_sign": {"agree": 3, "disagree": 0}, "on_each_pair's_order": {"agree": 3, "disagree": 0}, "mean_difference": 0.14, "mean_absolute_difference_as_percent_of_the_mean_size": 15.1, "mean_absolute_difference_in_changes_between_members_as_percent_of_their_mean_size": 7.5}, "RPBE against r²SCAN+rVV10": {"on_each_member's_sign": {"agree": 3, "disagree": 0}, "on_each_pair's_order": {"agree": 3, "disagree": 0}, "mean_difference": 0.0933, "mean_absolute_difference_as_percent_of_the_mean_size": 10.0, "mean_absolute_difference_in_changes_between_members_as_percent_of_their_mean_size": 5.0}}}]}